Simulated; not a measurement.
{"formula": "GdU4N4S5", "space_group": "I4/mmm", "property": "band gap", "method": {"name": "HSE06, without phonons or spin–orbit coupling", "program": "dft", "known_error": "In our tests HSE06 left no gap in two magnets that are measured to have one of about 1 eV or more."}, "notes": ["The calculation keeps the crystal's symmetry, so it could miss a gap that needs orbitals or charges to order, or atoms to pair.", "The remaining notes are on the crystal's structure and ground state.", "A partly filled 5f shell has several states in r²SCAN, and a calculation can end in one that is up to 0.1 eV per atom above the lowest, with another gap and another ranking of the magnetic orders. In our tests, r²SCAN's volumes for metals with moments on uranium ran from 4% too small to 7% too large. In our tests against measurement, r²SCAN bound U₂N₃ too strongly, by 0.12 to 0.15 eV per atom, though it had UN's formation energy right.", "DFT can miss strong correlation in the 5f bands of uranium, so the real states at the Fermi level may be quite different.", "r²SCAN can give a metal moments that are too large, or that the real one lacks, and can choose the wrong order."], "caution": "The crystal's structure or ground state is in some doubt; see the notes after the results.", "values": {"band_gap_eV": 0.0}, "structure": {"cell": {"a": 3.798, "c": 34.829}, "sites": [["Gd", "2a", 0, 0, 0], ["U", "4e", 0, 0, 0.1904], ["U", "4e", 0, 0, 0.3801], ["N", "8g", 0, 0.5, 0.152], ["S", "2b", 0, 0, 0.5], ["S", "4e", 0, 0, 0.0793], ["S", "4e", 0, 0, 0.2762]], "relaxed_in": "r²SCAN", "starting_structure": "a calculated one, made by putting other elements into a structure from the Materials Project or the Crystallography Open Database and relaxing it with the learned potential PET-OMat"}, "ground_state": {"method": "r²SCAN", "program": "dft", "energy_above_hull_meV_per_atom": 5, "band_gap_eV": 0.0, "band_gap_with_spin_orbit_eV": 0.0, "magnetic_order": "ferrimagnetic", "kind_of_order_is_decided_in_this_method": false}, "notes_on_the_results": {"notes": ["Neither spin has a gap at the Fermi level in HSE06.", "The remaining notes are on the crystal's structure and ground state.", "The ground state's moments on uranium are the spins alone, without the orbital moments that spin–orbit coupling brings. The real moments on uranium, and their order, may be quite different, and in many such metals they vanish.", "The magnetic order is undecided, since the lowest states are too close to rank with confidence.", "A distortion to a lower symmetry strains the crystal by up to 0.5% and shifts atoms by up to 0.03 Å, which is averaged out in the structure that is given.", "Spin–orbit coupling takes the ground state's density of states at the Fermi level from 0.58 to 0.79 per eV per atom. So large a change may come from a sharp peak, and is then unreliable."]}, "run_times": {"this_property": ["HSE06 single point with band energies (14 atoms, 81 k-points, bands at 13 k-points, spin-polarised): 19 min on 16 vCPUs (Intel Xeon).", "HSE06 single point with band energies (14 atoms, 81 k-points, bands at 13 k-points, spin-polarised): 13 min on 32 vCPUs (AMD EPYC).", "PBEsol+U single point, 11 runs (14 atoms, 25 k-points, spin-polarised): 16 s to 2.4 min each on 4 vCPUs (AMD EPYC), summing to 12 min.", "PBEsol+U search for the lowest filling of the orbitals (14 atoms, 25 k-points, spin-polarised, light settings): 68 s on 4 vCPUs (AMD EPYC).", "PBEsol+U single point, with its SCF unconverged, 3 runs (14 atoms, 25 k-points, spin-polarised): 36 to 41 s each on 4 vCPUs (AMD EPYC), summing to 1.9 min.", "HSE06 single point with band energies, with its SCF unconverged, 4 runs (14 atoms, 81 k-points, bands at 13 k-points, spin-polarised): 75 s to 3.1 min each on 32 vCPUs (AMD EPYC), summing to 8.5 min.", "Together these used 18 vCPU-hours."]}}